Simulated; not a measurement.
{"formula": "CH3CsN2O", "space_group": "P2_12_12_1", "property": "relaxed structure and formation energy", "method": {"name": "r²SCAN+rVV10", "program": "dft", "known_error": "On molecular and organic crystals with hydrogen in our tests, none with a Hubbard U, it put 14 formation energies 0.1 eV per atom below their measured enthalpies, and made volumes 5% too small, on average. Its competing phases and elements may have used one too. Put on one zero, their energies agreed within 0.13 meV per atom in nine of ten, but about one magnetic run in fifty ended in another state."}, "notes": ["A learned potential took the relaxation's first steps, and DFT finished it. No distortion of lower symmetry was looked for, except any that an order of spins or orbitals brings, so the crystal may be unstable against one.", "The hull is built from a list of measured and predicted phases of these elements, in the same method. Most of those were relaxed by a learned potential and then loosely by DFT, which in a few left the potential's cell as it was.", "The formation energy leaves out zero-point energy, which matters with so much hydrogen, and in our tests those of compounds rich in N–H bonds lay 0.06 to 0.19 eV per atom below their measured enthalpies.", "The groups are judged by their atoms' distances, and leave out bonds to metals.", "A label such as N1 counts that element's sites, in the structure's order.", "The formation energy is relative to bcc Cs, graphite, O₂ molecules, N₂ molecules and H₂ molecules.", "Our list of phases has no other structure of this formula, so none was compared.", "The gap in r²SCAN+rVV10 is typically 20 to 30% too narrow, by our tests."], "values": {"formation_energy_eV_per_atom": -0.752, "energy_above_hull_meV_per_atom": 4, "cohesive_energy_eV_per_atom": 4.24, "band_gap_eV": 4.85, "gap_is_direct": true, "least_direct_gap_eV": 4.85, "density_g_per_cm3": 3.16, "volume_Å3_per_atom": 12.59, "magnetic_order": "none", "covalent_groups_of_non_metals_per_formula_unit": {"CH3N2O": 1}, "dimensions_of_bonding": 3, "is_polar": false, "nearest_neighbours_Å": {"N–H": 1.02, "C–O": 1.28, "Cs–O": 2.96}, "neighbours": {"Cs": "3 O (1 at 2.96, 1 at 3.00 and 1 at 3.09 Å) and 7 N at 3.22 to 3.78 Å [2 more N at 3.98 to 4.09 Å]", "C": "1 O at 1.28 Å and 2 N at 1.33 and 1.38 Å", "O": "1 C at 1.28 Å and 3 Cs (1 at 2.96, 1 at 3.00 and 1 at 3.09 Å)", "N1": "2 H at 1.02 Å (119° apart), 1 C at 1.38 Å and 4 Cs at 3.52 to 3.78 Å", "N2": "1 H at 1.02 Å, 1 C at 1.33 Å and 3 Cs (1 at 3.22, 1 at 3.35 and 1 at 3.38 Å)", "H1 and H3": "1 N at 1.02 Å, facing 1 N at 2.03 to 2.05 Å (N–H···N 169 to 175°)", "H2": "1 N at 1.02 Å, facing 1 O at 2.25 Å (N–H···O 159°)"}, "shortest_distances_of_other_pairs_Å": {"Cs–C": 3.52}, "lowest_mixture_of_other_formulas": [{"formula": "NH3", "space_group": "P2_13", "share_of_atoms": 0.5, "formation_energy_eV_per_atom": -0.365, "structure_is_from": "the Materials Project"}, {"formula": "CsCON", "space_group": "R3c", "share_of_atoms": 0.5, "formation_energy_eV_per_atom": -1.146, "structure_is_from": "our own calculations"}], "energy_above_that_mixture_meV_per_atom": 4}, "structure": {"cell": {"a": 6.37, "b": 7.179, "c": 8.81}, "sites": [["Cs", "4a", 0.1526, 0.0761, 0.1279], ["C", "4a", 0.1911, 0.5842, 0.0489], ["O", "4a", 0.0406, 0.4682, 0.0627], ["N", "4a", 0.1762, 0.393, 0.6719], ["N", "4a", 0.2179, 0.6859, 0.9238], ["H", "4a", 0.0402, 0.3198, 0.6544], ["H", "4a", 0.1555, 0.229, 0.439], ["H", "4a", 0.181, 0.4929, 0.7549]], "relaxed_in": "r²SCAN+rVV10", "before_relaxation": {"source": "a calculated one from the Materials Project", "space_group": "P2_12_12_1", "cell": {"a": 6.519, "b": 7.256, "c": 9.332}, "sites": [["Cs", "4a", 0.1676, 0.073, 0.137], ["C", "4a", 0.1772, 0.5742, 0.0477], ["O", "4a", 0.0283, 0.46, 0.0682], ["N", "4a", 0.1807, 0.4066, 0.6573], ["N", "4a", 0.1946, 0.6748, 0.9274], ["H", "4a", 0.0541, 0.3239, 0.6423], ["H", "4a", 0.18, 0.2398, 0.4375], ["H", "4a", 0.1886, 0.4919, 0.7452]]}}, "notes_on_the_results": {"notes": ["The relaxed crystal is itself among the listed phases, one from the Materials Project, and the Materials Project or the COD lists a sample in its space group.", "No moments survive from a start with parallel spins.", "The band gap is direct, at Γ."]}, "run_times": {"relaxation_and_ground_state": ["The learned potential PET-MAD, first guess at the structure, which DFT may not use (32 atoms): 15 s on 4 vCPUs (Intel Xeon).", "r²SCAN+rVV10 single point, 2 runs (32 atoms): 12 s (24 k-points, spin-polarised) and 14 s (96 k-points) on 16 vCPUs (AMD EPYC).", "r²SCAN+rVV10 relaxation (32 atoms, 24 k-points, 9 steps): 17 s on 16 vCPUs (AMD EPYC).", "r²SCAN+rVV10 single point with band energies (32 atoms, 24 k-points, bands at 52 k-points): 15 s on 16 vCPUs (AMD EPYC).", "r²SCAN+rVV10 single point with band energies (32 atoms, 24 k-points, bands at 4 k-points): 17 s on 4 vCPUs (AMD EPYC).", "Together these used 18 vCPU-minutes."]}}